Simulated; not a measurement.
{"formula": "ZnGaON", "space_group": "Pca2_1", "property": "point defect", "of": {"defect": "Ho on Zn's site"}, "method": {"name": "r²SCAN supercell at one k-point, searched from several starting structures in PBEsol, relaxed in VASP, given its energies by single points in our DFT code, corrected for its size, and set against HSE06's band edges, with the 4f electrons of Ho held in the core, as many as Ho³⁺ has", "program": "VASP 6.6.1 for the supercells' structures, with our DFT code for their energies, our DFT code for the band edges and the permittivity, and pydefect 0.10.1 for the correction", "known_error": "This sort of defect wasn't checked systematically, but donors' levels deeper than 0.1 eV were 0.4 eV from measured ones on average, and anion vacancies' 0.6 eV; any level at which the 4f shell of Ho gains or loses an electron is missing, and so is any charge that needs one; formation energies were 0.5 eV off for Schottky and Frenkel pairs, nearly all in halides, and a like calculation of neutral oxygen vacancies was 0.8 eV off. All those tests but the oxygen vacancies' had VASP's energies for the supercells, and not our DFT code's. The cells weren't relaxed again in our DFT code, which would usually change the energies only slightly."}, "notes": ["Charges from +1 to −1 were calculated, in a supercell of 64 atoms whose images lie 10.0 Å apart. There, at one mean-value k-point, away from Γ, VASP relaxed ten defect structures with PBEsol, and then, with r²SCAN, the best at each charge that the defect held. A relaxation stops, often at its first step in the second functional, once it is predicted to gain under 4 meV more in the first or 8 meV in the second, and that gain is counted. One that runs out of steps may have up to 50 meV left. The size correction (after Kumagai and Oba) uses a static permittivity of 9.0 to 10.6 by axis.", "The remaining notes are on the crystal's structure and ground state.", "The gap of an oxide of Zn, Cd, In or tetravalent Sn in r²SCAN is often half the real one."], "caution": "Some of these results are doubtful; see the notes after them.", "structure": {"cell": {"a": 5.561, "b": 6.41, "c": 5.206}, "sites": [["Zn", "4a", 0.0792, 0.1336, 0], ["Ga", "4a", 0.0876, 0.6168, 0.0008], ["O", "4a", 0.0735, 0.1325, 0.3904], ["N", "4a", 0.0905, 0.6184, 0.3694]], "relaxed_in": "r²SCAN", "starting_structure": "a calculated one from the Open Quantum Materials Database"}, "values": {"host_band_gap_eV": 2.68, "stable_charges": [1, 0], "further_charges_may_be_stable": true, "transition_levels": [{"charges": "+1/0", "above_valence_band_eV": 2.65, "below_conduction_band_eV": 0.03, "kind": "shallow donor"}], "formation_energy_with_fermi_level_at_valence_band_top_eV": {"+1": -0.34, "0": 2.31}, "formation_energy_with_fermi_level_in_mid_gap_eV": 1.0, "growth_for_these_energies": {"chemical_potentials_from_elements_at_0_K_eV": {"Ho": -5.06, "Zn": 0.0}, "in_equilibrium_with": ["elemental Zn", "solid GaN from the Materials Project", "solid ZnO from the Materials Project", "solid Ho₃Ga₅O₁₂ from the Materials Project", "solid ZnGa₂O₄ from the Materials Project"]}}, "ground_state": {"method": "r²SCAN", "program": "our DFT code", "energy_above_hull_meV_per_atom": 10, "magnetic_order": "none"}, "notes_on_the_results": {"notes": ["Aligned by the mean electrostatic potential, HSE06's valence-band top lies 0.64 eV below r²SCAN's, and its conduction-band bottom 0.32 eV above r²SCAN's, whose gap is 1.72 eV with the supercell's settings. Unless it is said below, a deep level stays put while those edges move, so its depth changes by that edge's shift.", "The formation energies and levels are from single points in our DFT code with r²SCAN, at the same k-point, on the structures that VASP relaxed: the perfect cell's and the defect's at a charge of +1. The elements' energies are our DFT code's too, as the chemical potentials are. The structures, the spins, the orbitals that decide which states count and the band masses are VASP's. So are r²SCAN's own gap and band edges above. Our DFT code holds the 4f electrons of Ho in the core too, with an f projector that was set by agreement with VASP.", "The level (+1/0) is shallow: no deeper state of its electron was found by a search that began in PBEsol, and a hydrogen-like model with a calculated band mass of 0.2 free-electron masses binds it by roughly 0.029 eV.", "At a charge of +1, it has 3 O at 2.10 to 2.15 Å and 1 N at 2.18 Å, where Zn had 1 N at 1.97 Å and 3 O at 1.99 to 2.03 Å.", "By these energies the crystal can't form from N₂ and O₂ at 1000 K and 1 bar (−1.03 eV for N and −1.10 eV for O), so the growth that needs the least of those gases is taken, whether or not it is the best.", "The 4f electrons of Ho are held in the core, so any band edge, level or trapping that they would bring is left out. At a charge of −1 the extra electrons spread widely from each of the search's usual starting structures that settled in PBEsol, whose conduction band lies too low. So four distorted starting structures were relaxed again at a k-point where that band lies 0.93 eV higher. None gave a settled structure with those electrons localised in the gap. A DX centre isn't ruled out.", "With the Fermi level less than 0.34 eV above the valence-band top its energy is below zero, so it would form until it had pushed the Fermi level back.", "Only the nearest neighbours are listed, so longer bonds may be left out. HSE06 often makes so wide a gap too narrow, by a few tenths of an eV or, in the widest, by over 2 eV, so levels may lie further from one edge or both than is given, and one just inside the true gap may be missed. The edges' error also passes into the formation energies of charged states, and of those with a shallow or localised carrier.", "The remaining notes are on the crystal's structure and ground state.", "The crystal lies 10 meV per atom above another structure of this formula, one from our own calculations in space group P3m1."]}, "run_times": {"this_property": ["Our DFT code, r²SCAN single point (16 atoms, 48 k-points): 11 s on 4 vCPUs (AMD EPYC).", "Our DFT code, HSE06 single point (16 atoms, 54 k-points): 50 s on 16 vCPUs (AMD EPYC).", "Our DFT code, r²SCAN single point with band energies (16 atoms, 108 k-points, bands at 4 k-points): 19 s on 4 vCPUs (AMD EPYC).", "Our DFT code, r²SCAN DFPT Γ-point phonons, permittivity and Born charges with their ground state (16 atoms, 96 k-points, further k-points of its own for the field's response): 70 s on 16 vCPUs (AMD EPYC).", "pydefect, finite-size charge corrections, 9 runs: 2 to 3 s each on 4 vCPUs (AMD EPYC), summing to 25 s.", "Our DFT code, r²SCAN single point (64 atoms, 1 k-point, charged cell): 19 s on 16 vCPUs (Intel Xeon).", "Our DFT code, r²SCAN single point (64 atoms, 1 k-point): 25 s on 4 vCPUs (Intel Xeon).", "Its runs, timed or not, include those on the perfect crystal, and any on an element, but not those behind its hull of competing phases."]}}